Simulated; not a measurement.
{"formula": "Fr2NpO3", "space_group": "Cmc2_1", "property": "effective masses", "method": {"name": "r²SCAN+rVV10 without spin–orbit coupling or phonons, as the bare bands' conductivity masses, averaged over each edge's carriers at 300 K", "program": "The DFT code and BoltzTraP2 26.3.1"}, "notes": ["A carrier's mass is the harmonic mean over directions.", "The distance to the next band is the least at one k-point, among the states within 0.1 eV of the edge.", "The masses are averaged over magnetic domains.", "The moments are held in their order, which a real crystal may have lost at 300 K. Another order, even of nearly the same energy, can halve or double a heavy mass.", "Values are capped at 50 mₑ. A heavier mass is only rough, and the interpolation's noise can make it far too light.", "In reality an actinide's 5f bands are much changed by spin–orbit coupling and by correlation, which are left out, so the figures for any edge that is made of them are only a rough guide.", "The remaining notes are on the crystal's structure and ground state.", "Nearly all the compounds of Fr from which the hull is built are copies of like elements' compounds, so a missing competing phase is likelier than usual.", "A partly filled 5f shell has several states in r²SCAN, and a calculation can end in one that is up to 0.1 eV per atom above the lowest, with another gap and another ranking of the magnetic orders.", "The ground state's moments on neptunium are the spins alone, without the orbital moments that spin–orbit coupling brings. The real moments on neptunium, and their order, may be quite different, or they may vanish.", "r²SCAN puts the filled 5f levels of neptunium too high and the empty ones too low, so the real gap may be much wider than r²SCAN's, as it was by 1.5 to 2 eV in our tests of three dioxides.", "r²SCAN+rVV10 can choose the wrong magnetic order, or give one to a crystal that really has none."], "caution": "Some of these results are doubtful; see the notes after them.", "structure": {"cell": {"a": 11.718, "b": 7.734, "c": 6.463}, "sites": [["Fr", "8b", 0.1646, 0.1423, 0], ["Np", "4a", 0, 0.4145, 0.4768], ["O", "4a", 0, 0.1543, 0.4331], ["O", "8b", 0.1176, 0.4901, 0.7331]], "relaxed_in": "r²SCAN+rVV10", "starting_structure": "a guess, made by putting other elements into another crystal's structure, with its cell estimated from like compounds, by learned potentials and a fit to DFT's volumes"}, "values": {"electron_mass_mₑ": 7.1, "electron_masses_by_direction_mₑ": {"along c": 2.5, "along a": "over 50", "along b": "over 50"}, "electron_density_of_states_mass_mₑ": 12, "effective_density_of_conduction_states_at_300_K_per_cm3": 1e+21, "distance_to_the_next_conduction_band_of_its_spin_eV": 0.0, "hole_mass_mₑ": 6.4, "hole_masses_by_direction_mₑ": {"along c": 2.1, "along b": "over 50", "along a": "over 50"}, "hole_density_of_states_mass_mₑ": 9.2, "effective_density_of_valence_states_at_300_K_per_cm3": 7e+20, "distance_to_the_next_valence_band_of_its_spin_eV": 0.35}, "ground_state": {"method": "r²SCAN+rVV10", "program": "dft", "energy_above_hull_meV_per_atom": 13, "magnetic_order": "antiferromagnetic", "kind_of_order_is_decided_in_this_method": false}, "notes_on_the_results": {"notes": ["Electrons: 2.48 mₑ along c, 77 along a and 140 along b, with a harmonic mean of 7.07. Their density-of-states mass, with all bands and valleys, is 11.7 mₑ. At the edge's own wavevector, the next band of its spin lies 0.12 eV higher. Among the states within 0.1 eV of the edge, that vertical distance falls to zero.", "Holes: 2.14 mₑ along c, over 4200 along b and over 4200 along a, with a harmonic mean of 6.42. Their density-of-states mass, with all bands and valleys, is 9.16 mₑ. At the edge's own wavevector, the next band of its spin lies 0.54 eV lower. Among the states within 0.1 eV of the edge, that vertical distance falls to about 0.35 eV.", "HSE06 puts a band edge in another valley, so the masses may differ from these.", "The gap of these bands, 0.81 eV, is well under HSE06's, 2.50, so their edges may be other states than the real ones, or have other shapes.", "The magnetic cell is twice as large as the crystal's primitive cell. That folds the bands, so the next band can be the same one, brought from another wavevector.", "The remaining notes are on the crystal's structure and ground state.", "The magnetic order is undecided, since the lowest states are too close to rank with confidence.", "In its magnetic order, a distortion strains the crystal by up to 0.7% and shifts atoms by up to 0.06 Å, which is averaged out in the structure that is given."], "on_the_method": {"known_error": "We have no test on magnets or on bands as narrow as its electrons' and holes', whose masses depend strongly on the functional, and whose real carriers often hop as small polarons."}}, "run_times": {"this_property": ["r²SCAN+rVV10 single point with band energies, 7 runs (24 atoms, 72 k-points, spin-polarised): from 2.8 min (bands at 2 k-points) to 17 min (bands at 320 k-points) on 16 vCPUs, summing to 74 min.", "BoltzTraP2, band interpolation and Boltzmann transport (24 atoms, 14 bands, 740 irreducible k-points): 19 s on 4 vCPUs (AMD EPYC).", "Together these used 20 vCPU-hours."]}}